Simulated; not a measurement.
{"formula": "CsEr2Cu3S5", "space_group": "Cmcm", "property": "phonon spectrum", "method": {"name": "harmonic phonons by finite displacements in r²SCAN", "program": "Our DFT code for the forces and phonopy 4.13 for the interpolation, with our own scripts for the force constants and sums", "known_error": "In our tests of r²SCAN, 11 of 136 crystals with a measured structure had an imaginary mode, and in 7 crystals whose lowest mode was at 20i to 73i cm⁻¹, VASP's lay within 9 cm⁻¹ of it."}, "notes": ["The force constants are from frozen waves at 6 distinct wavevectors, on a superlattice that is at least 7 Å across.", "The LO–TO splitting is from Born charges and ε∞ found by perturbation theory in our DFT code with r²SCAN.", "The optical frequencies at Γ are without the shift of the longitudinal modes.", "The zone's boundary is listed only where a wave doubles the cell.", "The dispersion's lines are in the reciprocal axes of the conventional cell, and run from Γ up to the wave that doubles the primitive cell. A point with * is interpolated, which is least sure for the lowest branches, and can make a real mode imaginary. At ζ = 0 the longitudinal modes have their shift for that direction. On a superlattice under 10 Å across, a low mode with * can be off by half or more, as one was in our test of HfVGe.", "A negative frequency is an imaginary one.", "Wavevectors q are in the reciprocal axes of the conventional cell. After ≡ comes the shortest equivalent one.", "Our tests of these vibrations against measurement had no crystal with a partly filled 4f shell in the core.", "The remaining notes are on the crystal's structure and ground state.", "Er is calculated as trivalent, with its 4f electrons held in the core, so their moment and levels are left out. Its PAW file is pslibrary's, regenerated with an added f projector that was set by agreement with VASP.", "r²SCAN puts Cu's and Ag's filled d levels too high, so such a compound's gap is typically 0.6 to 1.1 eV too narrow, and can close."], "caution": "Some of these results are doubtful; see the notes after them.", "structure": {"cell": {"a": 3.925, "b": 13.977, "c": 16.665}, "sites": [["Cs", "4c", 0, 0.0634, 0.25], ["Er", "8f", 0, 0.1929, 0.5921], ["Cu", "4c", 0, 0.3445, 0.25], ["Cu", "8f", 0, 0.4173, 0.5364], ["S", "4c", 0, 0.7692, 0.25], ["S", "8f", 0, 0.1695, 0.0676], ["S", "8f", 0, 0.4366, 0.1084]], "relaxed_in": "r²SCAN", "starting_structure": "a measured one from the Crystallography Open Database"}, "values": {"has_imaginary_modes": true, "most_imaginary_frequency_cm-1": -57, "most_imaginary_at": "Γ", "highest_frequency_cm-1": 346, "optical_frequencies_at_gamma_cm-1": [-57, -40, 37, 43, 44, 51, 57, 60, 67, 68, 69, 71, 76, 80, 81, 82, 82, 84, 86, 86, 86, 90, 91, 91, 92, 100, 102, 103, 120, 121, 126, 130, 130, 181, 197, 200, 205, 205, 216, 218, 218, 223, 225, 238, 243, 251, 252, 252, 252, 252, 252, 260, 269, 269, 283, 283, 294, 304, 304, 319, 327, 342, 342], "highest_longitudinal_frequency_at_gamma_cm-1": 345, "frequencies_at_zone_boundary_cm-1": {"q = (1, 0, 0) ≡ (0, 1, 0)": [-56, -44, 42, 50, 51, 54, 54, 55, 58, 62, 66, 66, 71, 72, 77, 79, 79, 81, 81, 82, 84, 84, 85, 86, 88, 88, 92, 96, 106, 109, 109, 110, 116, 122, 123, 125, 180, 190, 203, 203, 215, 215, 222, 223, 242, 243, 243, 243, 246, 247, 251, 251, 261, 261, 268, 269, 272, 281, 286, 296, 300, 311, 319, 319, 342, 342], "q = (1, 0, 1/2) ≡ (0, 1, 1/2)": [-51, -51, 45, 45, 54, 54, 54, 54, 59, 59, 69, 69, 69, 69, 80, 80, 80, 80, 83, 83, 83, 83, 86, 86, 90, 90, 95, 95, 100, 100, 112, 112, 120, 120, 124, 124, 182, 182, 207, 207, 215, 215, 222, 222, 239, 239, 243, 243, 248, 248, 251, 251, 260, 260, 270, 270, 277, 277, 289, 289, 307, 307, 319, 319, 342, 342], "q = (1/2, 1/2, 0)": [-51, -38, 52, 58, 67, 68, 71, 71, 73, 74, 75, 75, 76, 77, 83, 85, 86, 87, 88, 90, 93, 93, 100, 100, 103, 104, 109, 111, 119, 120, 124, 125, 131, 131, 133, 133, 192, 193, 217, 217, 227, 228, 241, 242, 242, 244, 254, 256, 258, 258, 259, 261, 265, 267, 271, 276, 277, 281, 288, 290, 307, 308, 316, 316, 345, 345], "q = (1/2, 1/2, 1/2)": [-45, -45, 55, 55, 70, 70, 72, 72, 72, 72, 75, 75, 76, 76, 83, 83, 85, 85, 89, 89, 93, 93, 100, 100, 103, 103, 110, 110, 120, 120, 125, 125, 132, 132, 133, 133, 192, 192, 217, 217, 228, 228, 242, 242, 243, 243, 254, 254, 258, 258, 260, 260, 266, 266, 273, 273, 279, 279, 289, 289, 308, 308, 316, 316, 345, 345], "q = (0, 0, 1/2)": [-43, -43, 22, 22, 26, 26, 41, 41, 53, 53, 61, 61, 68, 68, 74, 74, 81, 81, 83, 83, 85, 85, 86, 86, 88, 88, 93, 93, 100, 100, 113, 113, 125, 125, 130, 130, 199, 199, 205, 205, 213, 213, 218, 218, 227, 227, 241, 241, 252, 252, 252, 252, 252, 252, 269, 269, 279, 279, 297, 297, 304, 304, 327, 327, 342, 342]}, "dispersion_cm-1": {"(ζ, 0, 0)": {"ζ = 0": [-57, -40, 0, 0, 0, 37, 43, 44, 51, 57, 60, 67, 68, 69, 71, 76, 80, 81, 81, 83, 86, 86, 86, 89, 90, 91, 91, 92, 100, 102, 103, 120, 121, 126, 130, 130, 181, 197, 200, 205, 216, 218, 218, 223, 225, 238, 243, 246, 251, 252, 252, 252, 252, 260, 269, 269, 275, 283, 283, 294, 304, 304, 319, 327, 342, 345], "ζ = 1/2*": [-51, -38, 53, 58, 67, 68, 70, 70, 73, 74, 74, 75, 76, 77, 83, 85, 85, 86, 87, 90, 93, 93, 100, 101, 103, 103, 109, 110, 119, 120, 124, 126, 130, 132, 132, 133, 192, 193, 216, 216, 228, 228, 241, 242, 243, 243, 254, 255, 256, 258, 263, 263, 263, 266, 274, 274, 277, 279, 289, 289, 308, 309, 316, 317, 345, 345], "ζ = 1": [-56, -44, 42, 50, 51, 54, 54, 55, 58, 62, 66, 66, 71, 72, 77, 79, 79, 81, 81, 82, 84, 84, 85, 86, 88, 88, 92, 96, 106, 109, 109, 110, 116, 122, 123, 125, 180, 190, 203, 203, 215, 215, 222, 223, 242, 243, 243, 243, 246, 247, 251, 251, 261, 261, 268, 269, 272, 281, 286, 296, 300, 311, 319, 319, 342, 342]}, "(0, ζ, 0)": {"ζ = 0": [-57, -40, 0, 0, 0, 37, 43, 44, 51, 57, 60, 67, 68, 69, 71, 76, 80, 81, 81, 83, 84, 86, 86, 87, 90, 91, 91, 92, 100, 102, 105, 120, 121, 128, 130, 130, 181, 197, 200, 205, 205, 216, 218, 218, 225, 238, 243, 251, 252, 252, 252, 252, 252, 260, 268, 269, 269, 283, 287, 294, 304, 307, 319, 327, 342, 342], "ζ = 1/2*": [-56, -43, 28, 31, 44, 45, 49, 49, 56, 56, 66, 68, 69, 70, 73, 79, 80, 80, 81, 82, 84, 85, 85, 86, 88, 92, 93, 96, 97, 104, 107, 118, 119, 125, 127, 128, 185, 186, 203, 209, 209, 209, 220, 220, 237, 241, 242, 247, 247, 247, 252, 252, 257, 264, 265, 269, 271, 283, 286, 295, 301, 310, 319, 323, 342, 342], "ζ = 1": [-56, -44, 42, 50, 51, 54, 54, 55, 58, 62, 66, 66, 71, 72, 77, 79, 79, 81, 81, 82, 84, 84, 85, 86, 88, 88, 92, 96, 106, 109, 109, 110, 116, 122, 123, 125, 180, 190, 203, 203, 215, 215, 222, 223, 242, 243, 243, 243, 246, 247, 251, 251, 261, 261, 268, 269, 272, 281, 286, 296, 300, 311, 319, 319, 342, 342]}, "(0, 0, ζ)": {"ζ = 0": [-46, -40, 0, 0, 0, 37, 43, 44, 51, 57, 60, 67, 68, 69, 71, 76, 80, 81, 81, 83, 84, 86, 86, 87, 90, 91, 92, 93, 100, 102, 103, 120, 122, 126, 130, 130, 197, 200, 205, 205, 211, 216, 218, 218, 223, 231, 238, 243, 251, 252, 252, 252, 252, 252, 269, 269, 277, 283, 294, 298, 304, 304, 327, 328, 342, 342], "ζ = 1/4*": [-45, -41, 11, 14, 21, 31, 37, 48, 55, 55, 56, 65, 68, 69, 72, 76, 81, 81, 82, 83, 85, 85, 86, 86, 88, 91, 92, 93, 100, 101, 107, 118, 123, 126, 130, 130, 197, 200, 205, 205, 212, 215, 218, 218, 224, 230, 239, 242, 251, 252, 252, 252, 252, 252, 269, 269, 278, 282, 295, 298, 304, 304, 327, 328, 342, 342], "ζ = 1/2": [-43, -43, 22, 22, 26, 26, 41, 41, 53, 53, 61, 61, 68, 68, 74, 74, 81, 81, 83, 83, 85, 85, 86, 86, 88, 88, 93, 93, 100, 100, 113, 113, 125, 125, 130, 130, 199, 199, 205, 205, 213, 213, 218, 218, 227, 227, 241, 241, 252, 252, 252, 252, 252, 252, 269, 269, 279, 279, 297, 297, 304, 304, 327, 327, 342, 342]}}, "density_of_states": {"bin_width_cm-1": 20, "percent_of_modes": [0, 1, 5, 14, 15, 9, 7, 0, 0, 3, 4, 6, 10, 8, 6, 5, 0, 3], "percent_imaginary": 3.0}, "mean_frequency_cm-1": null, "zero_point_energy_meV_per_atom": null, "vibrational_entropy_J_per_K_mol_atoms": null, "isochoric_heat_capacity_J_per_K_mol_atoms": null}, "ground_state": {"method": "r²SCAN", "program": "our DFT code", "energy_above_hull_meV_per_atom": 0, "magnetic_order_without_4f_moments": "none"}, "notes_on_the_results": {"notes": ["There are imaginary modes at 6 of the 6 wavevectors that were calculated. The lowest calculated mode is 57i cm⁻¹ at Γ. It has 85% of its kinetic energy on Cu, and moves the atoms mostly along c. Cu moves furthest. So the crystal would distort at 0 K, unless zero-point motion prevents it. Heat can make such a structure stable, which harmonic phonons can't show.", "The sums over the modes don't count as values, since they need every mode to be real. With every imaginary mode, which is 3.0% of all, taken as a real one of the same size, the sums over the zone give a mean frequency of 166 cm⁻¹, a zero-point energy of 30.8 meV per atom, and at 298 K an entropy of 35.9 and a heat capacity of 23.3 J/(K·mol of atoms). The lowest gap in the spectrum runs from 134 to 180 cm⁻¹."]}, "run_times": {"this_property": ["Our DFT code, r²SCAN single point, 95 runs: from 15 s (22 atoms, 64 k-points) to 3.1 min (44 atoms, 32 k-points) on 16 vCPUs, summing to 2.0 h.", "Our DFT code, r²SCAN DFPT permittivity and Born charges with their ground state (22 atoms, 48 k-points, 336-point k-mesh for the field's response in a reduced basis): 15 min on 16 vCPUs (Intel Xeon).", "phonopy, phonon spectrum and thermal properties from given force constants (22 atoms): 12 s on 4 vCPUs (Intel Xeon).", "phonopy, phonon density of states from given force constants (22 atoms): 3 s on 4 vCPUs (AMD EPYC).", "phonopy, phonon dispersion from given force constants (22 atoms): 2 s on 4 vCPUs (Intel Xeon).", "Together these used 36 vCPU-hours."]}}